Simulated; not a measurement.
{"formula": "BiSbSe3", "space_group": "Pnma", "property": "point defect", "of": {"defect": "interstitial H"}, "method": {"name": "r²SCAN+rVV10 supercell at one k-point, searched from several starting structures in PBEsol, corrected for its size, and set against HSE06's band edges", "program": "VASP 6.6.1, with our DFT code for the band edges and the permittivity, and pydefect 0.10.1 for the correction", "known_error": "Hydrogen's levels were 0.07 eV from measured ones on average in eight semiconductors; formation energies were 0.5 eV off for Schottky and Frenkel pairs, nearly all in halides, and a like calculation of neutral oxygen vacancies was 0.8 eV off."}, "notes": ["Charges from +1 to −1 were calculated, in a supercell of 60 atoms whose images lie 11.6 Å apart. There, at one mean-value k-point, away from Γ, VASP relaxed eleven defect structures with PBEsol, and then, with r²SCAN+rVV10, the best at each charge that the defect held. A relaxation stops, often at its first step in the second functional, once it is predicted to gain under 4 meV more in the first or 8 meV in the second, and that gain is counted. One that runs out of steps may have up to 50 meV left. The size correction (after Kumagai and Oba) uses a static permittivity of 16 to 128 by axis.", "H₂ is taken as no richer than at 1000 K and 1 bar, and all else is at 0 K.", "Only its likeliest places were calculated, so a lower one may have been missed. Only the nearest neighbours are listed, so longer bonds may be left out.", "The remaining notes are on the crystal's structure and ground state.", "The ground state's band edges weren't searched for again with spin–orbit coupling, so its gap with that may be too wide. The ground state's two gaps alone don't show whether spin–orbit coupling has inverted the bands.", "Without spin–orbit coupling, the gap in r²SCAN+rVV10 of a compound of Pb, Bi or Po can be far wider than the real one, as it is in PbTe and Bi₂Te₃.", "With spin–orbit coupling a gap in r²SCAN+rVV10 is usually too narrow, unless the bands are inverted, so it needn't be nearer the real one than the gap without."], "values": {"host_band_gap_eV": 1.34, "stable_charges": [1, -1], "transition_levels": [{"charges": "+1/-1", "above_valence_band_eV": 1.07, "below_conduction_band_eV": 0.26}], "formation_energy_with_fermi_level_at_valence_band_top_eV": {"+1": 0.28, "-1": 2.42}, "formation_energy_with_fermi_level_in_mid_gap_eV": 0.95, "growth_for_these_energies": {"favours_the_defect": "most", "chemical_potentials_from_elements_at_0_K_eV": {"H": -0.71}, "in_equilibrium_with": ["H₂ gas at 1000 K and 1 bar"]}}, "structure": {"cell": {"a": 11.902, "b": 4.065, "c": 11.578}, "sites": [["Bi", "4c", 0.0098, 0.25, 0.1671], ["Sb", "4c", 0.3517, 0.25, 0.9546], ["Se", "4c", 0.0543, 0.25, 0.6293], ["Se", "4c", 0.2105, 0.25, 0.3049], ["Se", "4c", 0.3728, 0.25, 0.5556]], "relaxed_in": "r²SCAN+rVV10", "starting_structure": "a calculated one from the Materials Project"}, "ground_state": {"method": "r²SCAN+rVV10", "program": "our DFT code", "energy_above_hull_meV_per_atom": 5, "magnetic_order": "none"}, "notes_on_the_results": {"notes": ["Aligned by the mean electrostatic potential, HSE06's valence-band top lies 0.18 eV below r²SCAN+rVV10's, and its conduction-band bottom 0.10 eV above r²SCAN+rVV10's, whose gap is 1.06 eV with the supercell's settings. These values leave out spin–orbit coupling, which narrows the ground state's gap by 0.29 eV. Unless it is said below, a deep level stays put while those edges move, so its depth changes by that edge's shift.", "The level (+1/−1) takes more than one electron at once (negative U), and there the charge 0 lies 0.26 eV higher by a hydrogen-like estimate.", "At a charge of +1, it has 1 Se at 1.50 Å. At a charge of −1, it has 2 Bi at 1.94 to 2.31 Å."]}, "run_times": {"this_property": ["Our DFT code, r²SCAN single point (20 atoms, 20 k-points): 20 s on 4 vCPUs (Intel Xeon 6975P-C).", "Our DFT code, r²SCAN single point (20 atoms, 84 k-points): 15 s on 16 vCPUs (AMD EPYC).", "Our DFT code, r²SCAN single point with band energies, 3 runs (20 atoms, 20 k-points): from 13 s (bands at 22 k-points) to 21 s (bands at 54 k-points) on 16 vCPUs (AMD EPYC), summing to 50 s.", "Our DFT code, r²SCAN single point with band energies, 3 runs (20 atoms): from 18 s (20 k-points, bands at 10 k-points) to 28 s (32 k-points, bands at 4 k-points) on 4 vCPUs, summing to 72 s.", "Our DFT code, HSE06 single point with band energies (20 atoms, 32 k-points, bands at 3 k-points): 4.4 min on 32 vCPUs (AMD EPYC).", "Our DFT code, r²SCAN DFPT Γ-point phonons, permittivity and Born charges with their ground state (20 atoms, 40 k-points, further k-points of its own for the field's response): 49 min on 4 vCPUs (AMD EPYC 7R43).", "pydefect, finite-size charge corrections, 11 runs: 2 to 4 s each on 4 vCPUs (AMD EPYC), summing to 33 s.", "Its runs, timed or not, include those on the perfect crystal, and any on an element, but not those behind its hull of competing phases."]}}